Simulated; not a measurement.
{"formula": "C12H8N2O4S2", "space_group": "C2/c", "property": "orbital make-up of the electronic states", "method": {"name": "r²SCAN+rVV10, with Löwdin's projections of the states", "program": "our DFT code", "known_error": "In our tests on 61 crystals, our DFT code and VASP agreed within 0.05 eV on a centre and 1 point on a share nine times in ten, but another choice of orbitals often changes a share by 10 to 60% of itself, and typically moves a centre by 0.1 eV, or by 0.3 for an early metal's d and 0.7 for a metal's p."}, "notes": ["Our DFT code projects the states on free atoms' orbitals, made orthogonal by Löwdin's method, and our own script averages over energy, so counts and shares are approximate.", "A shell's centre is the mean energy of the middle 80% of its filled states, over all its element's atoms, and its marks are the means around their 10% and 90% points. Its count includes its share of the bonds, so a formally empty shell has one too.", "What a shell has below the lowest energy that is counted, as in the 2s bands of N, O and F, is left out, so its count can be short.", "Energies are from the valence-band top, and states are counted down to −12 eV. A shell may have gaps between its marks, so its centre is a mean and needn't be a level. Weight in a distant band can pull a mark far out, and the centre too.", "The shares of the highest filled and the lowest empty state are means over any states that are degenerate with them. Those within 0.3 eV can differ, since a flatter band nearby can outweigh that state.", "The rest of the states lies in shells that aren't named, such as most elements' outer s, or in no orbital, as between the atoms.", "The remaining notes are on the crystal's structure and ground state.", "In a crystal of molecules, the gap in r²SCAN+rVV10 was typically 35 to 45% narrower than by G₀W₀ in our tests."], "values": {"filled_shells": {"C 2p": {"electrons_per_atom": 2.8, "centre_eV": -4.71, "lower_mark_eV": -9.5, "upper_mark_eV": -1.0}, "H 1s": {"electrons_per_atom": 0.7, "centre_eV": -5.77, "lower_mark_eV": -9.9, "upper_mark_eV": -3.2}, "O 2p": {"electrons_per_atom": 4.4, "centre_eV": -3.41, "lower_mark_eV": -8.2, "upper_mark_eV": -1.2}, "N 2p": {"electrons_per_atom": 1.9, "centre_eV": -7.8, "lower_mark_eV": -8.5, "upper_mark_eV": -6.3}, "S 3p": {"electrons_per_atom": 3.8, "centre_eV": -2.8, "lower_mark_eV": -6.7, "upper_mark_eV": -0.1}}, "shares_within_0.3_eV_of_the_valence_band_top_percent": {"S 3p": 47, "C 2p": 43, "O 2p": 6, "the rest": 3}, "shares_within_0.3_eV_of_the_conduction_band_bottom_percent": {"O 2p": 40, "C 2p": 28, "N 2p": 25, "S 3p": 4, "the rest": 3}, "shares_of_the_highest_filled_state_percent": {"S 3p": 46, "C 2p": 44, "O 2p": 6, "the rest": 3}, "shares_of_the_lowest_empty_state_percent": {"O 2p": 37, "C 2p": 32, "N 2p": 24, "S 3p": 2, "the rest": 4}}, "structure": {"cell": {"a": 6.886, "b": 14.145, "c": 12.565, "beta": 93.81}, "sites": [["C", "8f", 0.0045, 0.2261, 0.0091], ["C", "8f", 0.0348, 0.2188, 0.6014], ["C", "8f", 0.0655, 0.158, 0.4246], ["C", "8f", 0.1462, 0.144, 0.645], ["C", "8f", 0.1739, 0.0834, 0.4693], ["C", "8f", 0.2154, 0.0755, 0.5787], ["H", "8f", 0.0371, 0.1619, 0.3391], ["H", "8f", 0.0865, 0.2856, 0.0428], ["H", "8f", 0.1792, 0.1384, 0.7302], ["H", "8f", 0.2001, 0.4833, 0.3885], ["O", "8f", 0.1791, 0.4404, 0.0607], ["O", "8f", 0.2239, 0.0251, 0.3022], ["N", "8f", 0.2444, 0.0117, 0.399], ["S", "8f", 0.0747, 0.3065, 0.8224]], "relaxed_in": "r²SCAN+rVV10", "starting_structure": "a measured one from the Crystallography Open Database"}, "ground_state": {"method": "r²SCAN+rVV10", "program": "our DFT code", "energy_above_hull_meV_per_atom": 454, "magnetic_order": "none"}, "run_times": {"this_property": ["Our DFT code, r²SCAN+rVV10 single point with density of states (56 atoms, 48 k-points, 405-point k-mesh for the density of states): 79 s on 16 vCPUs (AMD EPYC)."]}}